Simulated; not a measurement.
{"formula": "SrGa2As2O7", "space_group": "R32", "property": "point defect", "of": {"defect": "As vacancy"}, "method": {"name": "r²SCAN supercell at one k-point, searched from several starting structures in PBEsol, corrected for its size, and set against HSE06's band edges", "program": "VASP 6.6.1, with our DFT code for the band edges and the permittivity, and pydefect 0.10.1 for the correction"}, "notes": ["Charges from +3 to −3 were calculated, in a supercell of 48 atoms whose images lie 10.1 Å apart. There, at one mean-value k-point, away from Γ, VASP relaxed 33 defect structures with PBEsol, and then, with r²SCAN, the best at each charge that the defect held. A relaxation stops, often at its first step in the second functional, once it is predicted to gain under 4 meV more in the first or 8 meV in the second, and that gain is counted. One that runs out of steps may have up to 50 meV left. The size correction (after Kumagai and Oba) uses a static permittivity of 5.5 to 11.3 by axis.", "Each charge's spin was chosen at a k-point that splits degenerate levels, and in PBEsol unless another came close there, so a higher one may be the true one. Only the nearest neighbours are listed, so longer bonds may be left out.", "The remaining notes are on the crystal's structure and ground state.", "The gap in r²SCAN is typically 20 to 30% too narrow, by our tests."], "caution": "Some of these results are doubtful; see the notes after them.", "structure": {"cell": {"a": 5.26, "c": 24.33}, "sites": [["Sr", "3a", 0, 0, 0], ["Ga", "6c", 0, 0, 0.4275], ["As", "6c", 0, 0, 0.231], ["O", "3b", 0, 0, 0.5], ["O", "18f", 0.0209, 0.4006, 0.9353]], "relaxed_in": "r²SCAN", "starting_structure": "a calculated one from the Open Quantum Materials Database"}, "values": {"stable_charges": null, "transition_levels": null, "formation_energy_with_fermi_level_at_valence_band_top_eV": null, "formation_energy_with_fermi_level_in_mid_gap_eV": null}, "ground_state": {"method": "r²SCAN", "program": "our DFT code", "energy_above_hull_meV_per_atom": 10, "magnetic_order": "none"}, "notes_on_the_results": {"notes": ["The perfect crystal gains by a distortion that a defect or a carrier set off in another calculation, so it is probably unstable at 0 K, and these numbers are for the undistorted form.", "The band edges are HSE06's, by our DFT code, 5.4 eV apart. Aligned by the mean electrostatic potential, HSE06's valence-band top lies 0.53 eV below r²SCAN's, and its conduction-band bottom 0.37 eV above r²SCAN's, whose gap is 4.48 eV with the supercell's settings. Unless it is said below, a deep level stays put while those edges move, so its depth changes by that edge's shift.", "The defect's levels aren't settled, since at a charge of +1 a run didn't finish or didn't settle, and at a charge of +3 and −3 the whole cell rearranged. Started from the same rearrangement, the perfect supercell gains nothing that matters in PBEsol, so the rearrangement is the defect's own, and reaches too far for this cell.", "The study goes on without counting those runs of the defect, so none of the numbers below is settled. That leaves no calculated state at a charge of +3 and −3, though one there may be stable. It may lie far lower, so any formation energy below may be far too high, and any charge beyond those that were calculated is a guess. As the Fermi level rises through the gap, the defect's charge goes from +2 to +1, then 0, then −1, then −2. (+2/+1) lies 0.32 eV above the valence-band top and 5.06 eV below the conduction-band bottom. (+1/0) lies 1.45 eV above the valence-band top and 3.93 eV below the conduction-band bottom. (0/−1) lies 1.55 eV above the valence-band top and 3.83 eV below the conduction-band bottom. (−1/−2) lies 1.97 eV above the valence-band top and 3.41 eV below the conduction-band bottom.", "At a charge of −2, with one unpaired electron and 89% of the atoms' spin on two O, its 3 nearest O (at first 1.79 Å away) move about 0.4 Å outwards. At a charge of −1, with two unpaired electrons and 90% of the atoms' spin on three O, its 3 nearest O (at first 1.79 Å away) move about 0.3 Å outwards. At a charge of 0, with one unpaired electron and 80% of the atoms' spin on two O, one O atom nearby moves 1.4 Å towards the site, and then has 1 O at 1.41 Å, while one other O atom moves 0.8 Å. At a charge of +1, one O atom nearby moves 1.6 Å, into the empty site, and then has 2 O at 1.43 to 1.50 Å. At a charge of +2, with one unpaired electron and 70% of the atoms' spin on three O, one O atom nearby moves 1.7 Å, into the empty site, and then has 2 O at 1.37 to 1.40 Å.", "Formation energy, not settled: 5.27 eV with the Fermi level in mid-gap (5.37 eV at the valence-band top and −0.10 eV at the conduction-band bottom), under the conditions of growth that favour the defect most, with a chemical potential, counted from the element at 0 K, of −0.08 eV for As, in equilibrium with solid SrAs₂O₄ (structure by analogy), solid As₂O₃ from the Materials Project and solid Sr₃(AsO₄)₂ from the Materials Project. Under the conditions that favour it least, it costs 0.08 eV more. Where the energy is below zero, the defect would form until it had moved the Fermi level. These energies put the crystal 10 meV per atom above its competing phases of other formulas, which is within the functional's error, so it is taken as level with them, which narrows the chemical potentials' range or fixes them.", "At a charge of −1 the defect can capture an electron from the conduction-band bottom, which frees 3.41 eV. Its luminescence isn't settled, since its levels aren't, so these numbers are only for information. The atoms then move, by 3.9 amu^½ Å in mass-weighted distance, and give 0.95 eV to phonons, so the emission peaks at 2.47 eV. Of that relaxation, 0.45 eV is the correction for the cell's size, mostly for the ions' polarisation beyond it. The motion and its forces are only those within the cell. By the forces that set off that motion, the phonons' mean energy is 50 meV, and so the Huang–Rhys factor is 19. That makes the band 0.51 eV wide at half its height in the cold, and 0.59 eV at 300 K. The two states' parabolas cross 1.6 eV up, which is the classical barrier to capture without light. Any error in HSE06's gap passes into these energies.", "At a charge of +3, +1 and −3 at least one starting structure didn't settle, or rearranged the whole cell, and is left out. At a charge of −1 or above, the vacancy's holes can bond the anions around it in many ways. So further starting structures brought those anions together, or moved one towards the empty site. The most promising new structures, if any, were also relaxed in r²SCAN, and count where it finds them clearly lower. A still lower one isn't ruled out. The spin isn't settled, since with no unpaired electrons the charge of −1 lies only about 0.08 eV higher than with two.", "These further numbers aren't settled. States at a charge of +3 and −3 aren't counted, since the whole cell rearranged. If they are counted, then by r²SCAN's own states, at +3, +2, +1, 0, −1, −2 and −3, (+3/+1) lies 1.06 eV above the valence-band top, and (−2/−3) lies 2.29 eV below the conduction-band bottom."], "on_the_method": {"known_error": "This sort of defect wasn't checked systematically, but donors' levels deeper than 0.1 eV were 0.4 eV from measured ones on average, and anion vacancies' 0.6 eV; formation energies were 0.5 eV off for Schottky and Frenkel pairs, nearly all in halides, and a like calculation of neutral oxygen vacancies was 0.8 eV off."}}, "run_times": {"this_property": ["Our DFT code, r²SCAN single point (12 atoms, 49 k-points): 8 s on 4 vCPUs (AMD EPYC).", "Our DFT code, HSE06 single point with band energies (12 atoms, 36 k-points, bands at 2 k-points): 37 s on 16 vCPUs (AMD EPYC).", "Our DFT code, r²SCAN single point with band energies (12 atoms, 108 k-points, bands at 4 k-points): 11 s on 4 vCPUs (AMD EPYC).", "Our DFT code, r²SCAN DFPT Γ-point phonons, permittivity and Born charges with their ground state (12 atoms, 49 k-points, further k-points of its own for the field's response): 16 s on 16 vCPUs (AMD EPYC).", "pydefect, finite-size charge corrections, 41 runs: 2 to 4 s each on 4 vCPUs, summing to 1.9 min.", "Its runs, timed or not, include those on the perfect crystal, and any on an element, but not those behind its hull of competing phases."]}}